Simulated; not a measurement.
{"formula": "SiTe", "space_group": "C2", "property": "lattice thermal conductivity", "of": {"temperature_K": 300}, "method": {"name": "harmonic phonons by finite displacements in r²SCAN+rVV10", "program": "Our DFT code for the forces and phonopy 4.13 for the interpolation, with our own scripts for the force constants and sums", "known_error": "In our tests of r²SCAN, 11 of 136 crystals with a measured structure had an imaginary mode, and in 7 crystals whose lowest mode was at 20i to 73i cm⁻¹, VASP's lay within 9 cm⁻¹ of it."}, "notes": ["Wavevectors q are in the reciprocal axes of the conventional cell.", "The values leave out spin–orbit coupling.", "The remaining notes are on the crystal's structure and ground state.", "Without spin–orbit coupling, a narrow gap in r²SCAN+rVV10 of a compound of Sb, Te, Hg or Tl can be too wide as well as too narrow."], "caution": "Some of these results are doubtful; see the notes after them.", "values": {"conductivity_W_per_m_K": null}, "structure": {"cell": {"a": 8.525, "b": 4.097, "c": 7.482, "beta": 109.34}, "sites": [["Si", "4c", 0.1798, 0, 0.4995], ["Te", "4c", 0.0826, 0.9346, 0.7833]], "relaxed_in": "r²SCAN+rVV10", "starting_structure": "a calculated one from the Alexandria database"}, "ground_state": {"method": "r²SCAN+rVV10", "program": "our DFT code", "energy_above_hull_meV_per_atom": 112, "magnetic_order": "none"}, "notes_on_the_results": {"notes": ["No conductivity was calculated, since the Boltzmann equation needs every phonon to be real.", "There are imaginary modes at 2 of the 6 wavevectors that were calculated. The lowest calculated mode is 45i cm⁻¹ at the zone-boundary point q = (1, 0, 0). It has 88% of its kinetic energy on Si and 12% on Te, and moves the atoms mostly along b. Si moves furthest. So the crystal would distort at 0 K, unless zero-point motion prevents it. Heat can make such a structure stable, which harmonic phonons can't show.", "The remaining notes are on the crystal's structure and ground state.", "Another structure of this formula, one from Alexandria in space group Cmc2_1, lies 54 meV per atom below the crystal."]}, "run_times": {"this_property": ["Our DFT code, r²SCAN+rVV10 single point (4 atoms, 512 k-points): 22 s on 4 vCPUs (AMD EPYC).", "Our DFT code, r²SCAN+rVV10 single point, 54 runs: from 6 s (4 atoms, 512 k-points) to 21 s (8 atoms, 256 k-points) on 16 vCPUs, summing to 13 min.", "Our DFT code, r²SCAN DFPT permittivity and Born charges with their ground state (4 atoms, 192 k-points, 1,372-point k-mesh for the density and further k-points of its own for the field's response): 35 s on 16 vCPUs (AMD EPYC).", "phonopy, phonon spectrum and thermal properties from given force constants (4 atoms): 2 s on 4 vCPUs (AMD EPYC).", "phonopy, phonon density of states from given force constants (4 atoms): 2 s on 4 vCPUs (AMD EPYC).", "Together these used 3.6 vCPU-hours."]}}